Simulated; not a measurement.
{"material": "Sr₀.₅Pb₀.₅Sn₀.₅Ti₀.₅O₃/BaSn₀.₇₅Ge₀.₂₅O₃ on KNbO₃(001)", "family": "junctions of perovskite oxides", "design": {"substrate": "KNbO3", "face": "001", "first": "Sr0.5Pb0.5Sn0.5Ti0.5O3", "second": "BaSn0.75Ge0.25O3"}, "junction": "Sr₀.₅Pb₀.₅Sn₀.₅Ti₀.₅O₃/BaSn₀.₇₅Ge₀.₂₅O₃ on KNbO₃(001)", "structure": "perovskite", "substrate": "KNbO₃", "face": "(001)", "method": {"program": "dft", "version": "0.2.0 for most permittivities and relaxations of superlattices", "settings": "PAW at 520 eV. Each layer is relaxed in r²SCAN as a strained bulk crystal. Its band edges are those of a dielectric-dependent hybrid, which is PBE0 with its share of exact exchange set once to the inverse of the layer's electronic permittivity in r²SCAN. r²SCAN adds the shifts from a finer k-mesh and from spin–orbit coupling. The potentials at the atoms of an r²SCAN superlattice line up the two layers, whose middles are held while the interfaces relax, and the barriers are the mean of its two interfaces'."}, "check_against_measurements": {"summary": "The barrier for holes was compared with five measured junctions (Schafranek et al., 2011; Treske et al., 2015; Baniecki et al., 2017; Kim et al., 2019; Hoffmann et al., 2026), which are too few for a verdict. Two of the five are photoemission values that their authors think 0.3 and 0.4 eV too small, and two more junctions were left out since laboratories disagree. Its mean error was 0.58 eV in a value, more than the measured values' mean size of 0.34 eV, and 0.43 eV in a change between two junctions, which beats predicting no change (0.73 eV) only through one of the five. Two barriers calculated as 1.1 eV were measured as 0.16 and 0.30 eV, and one calculated as −0.54 eV as 0.15 eV. HSE06, which hadn't been chosen beforehand, did better on the same five, with 0.37 eV in a value and 0.16 eV in a change. The barrier for electrons did worse than predicting no change, with a mean error of 1.2 eV on six junctions, whose values were derived from valence offsets and gaps, or from tunnelling fits that their authors call underestimates (Kim et al., 2017 and 2019; Cho et al., 2021). Alloys and the gaps are unchecked.", "properties": {"barrier for holes": {"bar": "missed, with too few cases, an error in a change of 0.43 eV, against a bar of 0.35 and 0.73 for predicting no change, and an error in a value of 0.58 eV, against a bar of 0.17", "least_change_taken_as_resolved": "0.75 eV"}}, "failed": {"barrier for electrons": "an error in a change of 0.83 eV, against a bar of 0.13 and 0.27 for predicting no change"}}, "warnings": "An alloy is one small ordered cell, the interfaces are undoped, and the atoms don't vibrate. Whether a layer could be grown, or would relax its strain, separate or take another structure, is untested. Each bulk layer keeps a centre of inversion, so a ferroelectric is calculated unpolarised. The superlattice's free planes can polarise. In five junctions with a titanate, barring their moves in the plane changed the r²SCAN line-up by up to 0.05 eV. Relaxed in the DFT code's r²SCAN, eleven alloys' lattice constants lay from 0.1% below to 0.8% above the interpolated ones, so an alloy's strains can be out by that much. Two B cations in equal amounts are in rock-salt order, whose gap may be far from a random alloy's. The layers share an AO plane at one interface and a BO₂ plane at the other, and the barriers are the mean of the two. Those planes leave no charge even where the cations' valences differ, so any electron gas is left out.", "definitions": "The barrier for electrons is the second layer's conduction edge less the first's, and that for holes is the first's valence edge less the second's. Of the four methods, the last is the result, and the only one that the check against measurements speaks of. The substrate only sets the lattice in the plane. Strain is positive under tension, against a lattice that in an alloy is interpolated linearly between calculated ones.", "barriers_from_the_first_layer_into_the_second_eV": {"r²SCAN": {"electrons": -1.803, "holes": 0.426}, "HSE06": {"electrons": -2.043, "holes": 0.798}, "dielectric-dependent hybrid": {"electrons": -1.935, "holes": 0.967}, "that hybrid with spin–orbit coupling": {"electrons": -1.867, "holes": 0.976}}, "calculated_alignment": "staggered (type II)", "layers": [{"material": "Sr₀.₅Pb₀.₅Sn₀.₅Ti₀.₅O₃", "is_an_ordered_model_of_an_alloy": true, "strains_along_the_cell_vectors_in_the_plane_percent": [0.18, 0.18], "principal_strains_in_the_plane_percent": [0.18, 0.18], "strain_along_the_growth_percent": -0.29, "mean_bonds_A": {"Sn–O": 2.056, "Ti–O": 1.966}, "mean_B_O_B_angles_degrees": {"in the plane": 166.4, "across the plane": 163.9}, "electronic_permittivity_r2scan": 5.38, "share_of_exact_exchange": 0.186, "orbitals_of_the_edges_r2scan": {"valence": {"O 2p": 0.718, "Pb 6s": 0.271}, "conduction": {"O 2s": 0.087, "O 2p": 0.046, "Sn 5s": 0.089, "Ti 3d": 0.686, "Pb 6p": 0.089}}, "gap_eV": {"r²SCAN": 2.839, "HSE06": 3.686, "dielectric-dependent hybrid": 3.887, "that hybrid with spin–orbit coupling": 3.814}, "structure_before_relaxing_A": {"symbols": ["O", "O", "O", "O", "O", "O", "O", "O", "O", "O", "O", "O", "Sn", "Ti", "Ti", "Sn", "Sr", "Pb", "Sr", "Pb"], "cell": [[5.652, 0.0, 0.0], [0.0, 5.652, 0.0], [0.0, 0.0, 7.971526]], "positions": [[1.2717, 1.5543, -0.199263], [4.0977, 1.2717, 0.199263], [1.5543, 4.3803, -0.199263], [4.3803, 4.0977, 0.199263], [0.282636, 0.0, 1.992881], [2.543364, 2.826, 1.992881], [1.2717, 1.5543, 4.185026], [4.0977, 1.2717, 3.7865], [1.5543, 4.3803, 4.185026], [4.3803, 4.0977, 3.7865], [-0.282636, 0.0, 5.978644], [3.108636, 2.826, 5.978644], [0.0, 0.0, 0.0], [2.826, 2.826, 0.0], [0.0, 0.0, 3.985763], [2.826, 2.826, 3.985763], [2.826, 0.0, 1.992881], [0.0, 2.826, 1.992881], [2.826, 0.0, 5.978644], [0.0, 2.826, 5.978644]]}, "structure_after_relaxing_A": {"symbols": ["O", "O", "O", "O", "O", "O", "O", "O", "O", "O", "O", "O", "Sn", "Ti", "Ti", "Sn", "Sr", "Pb", "Sr", "Pb"], "cell": [[5.652, 0.0, 0.0], [0.0, 5.652, 0.0], [-0.015927, -0.003244, 7.956752]], "positions": [[1.376666, 1.494567, 7.72158], [4.117396, 1.355253, 0.187494], [1.518677, 4.293503, 7.769259], [4.259407, 4.154189, 0.235172], [0.279704, 0.044327, 2.036638], [2.547107, 2.811661, 1.94225], [1.314379, 1.43882, 4.216388], [4.172501, 1.289673, 3.79128], [1.463572, 4.359083, 4.165472], [4.321695, 4.209937, 3.740364], [5.356369, -0.047571, 5.920114], [3.088967, 2.837096, 6.014502], [0.0, 0.0, -0.0], [2.826, 2.826, 0.0], [-0.007963, -0.001622, 3.978376], [2.818037, 2.824378, 3.978376], [2.831886, -0.045398, 1.987038], [-0.047083, 2.786399, 1.989271], [2.804187, 0.042154, 5.969714], [0.031157, 2.862358, 5.967482]]}}, {"material": "BaSn₀.₇₅Ge₀.₂₅O₃", "is_an_ordered_model_of_an_alloy": true, "strains_along_the_cell_vectors_in_the_plane_percent": [-1.99, -1.99], "principal_strains_in_the_plane_percent": [-1.99, -1.99], "strain_along_the_growth_percent": 1.44, "mean_bonds_A": {"Sn–O": 2.051, "Ge–O": 1.936}, "mean_B_O_B_angles_degrees": {"in the plane": 177.0, "across the plane": 180.0}, "electronic_permittivity_r2scan": 4.42, "share_of_exact_exchange": 0.226, "orbitals_of_the_edges_r2scan": {"valence": {"O 2p": 1.0}, "conduction": {"O 2s": 0.255, "O 2p": 0.029, "Sn 5s": 0.529, "Ge 4s": 0.15, "Ba 5s": 0.006, "Ba 6s": 0.03}}, "gap_eV": {"r²SCAN": 1.463, "HSE06": 2.441, "dielectric-dependent hybrid": 2.919, "that hybrid with spin–orbit coupling": 2.924}, "structure_before_relaxing_A": {"symbols": ["O", "O", "O", "O", "O", "O", "O", "O", "O", "O", "O", "O", "Sn", "Sn", "Sn", "Ge", "Ba", "Ba", "Ba", "Ba"], "cell": [[5.652, 0.0, 0.0], [0.0, 5.652, 0.0], [0.0, 0.0, 8.255168]], "positions": [[1.2717, 1.5543, -0.206373], [4.0977, 1.2717, 0.206373], [1.5543, 4.3803, -0.206373], [4.3803, 4.0977, 0.206373], [0.282608, 0.0, 2.063792], [2.543392, 2.826, 2.063792], [1.2717, 1.5543, 4.333957], [4.0977, 1.2717, 3.92121], [1.5543, 4.3803, 4.333957], [4.3803, 4.0977, 3.92121], [-0.282608, 0.0, 6.191376], [3.108608, 2.826, 6.191376], [0.0, 0.0, 0.0], [2.826, 2.826, 0.0], [0.0, 0.0, 4.127584], [2.826, 2.826, 4.127584], [2.826, 0.0, 2.063792], [0.0, 2.826, 2.063792], [2.826, 0.0, 6.191376], [0.0, 2.826, 6.191376]]}, "structure_after_relaxing_A": {"symbols": ["O", "O", "O", "O", "O", "O", "O", "O", "O", "O", "O", "O", "Sn", "Sn", "Sn", "Ge", "Ba", "Ba", "Ba", "Ba"], "cell": [[5.652, 0.0, 0.0], [0.0, 5.652, 0.0], [9e-06, -2.1e-05, 8.27375]], "positions": [[1.350363, 1.480051, 8.273725], [4.171932, 1.350357, 2.7e-05], [1.480077, 4.301622, 8.273724], [4.301647, 4.171929, 2.5e-05], [2.1e-05, -0.0, 2.09135], [2.825997, 2.825992, 2.171373], [1.477898, 1.457252, 4.136866], [4.194734, 1.477881, 4.136882], [1.457275, 4.174098, 4.136869], [4.174112, 4.194727, 4.136884], [5.651988, -2e-05, 6.1824], [2.826013, 2.825987, 6.102378], [-0.0, 0.0, -0.0], [2.826, 2.826, -0.0], [5e-06, -1e-05, 4.136875], [2.826005, 2.82599, 4.136875], [2.826009, -8e-06, 2.119503], [4e-06, 2.825995, 2.119506], [2.826001, -1.2e-05, 6.154247], [5e-06, 2.825985, 6.154244]]}}], "superlattice": {"thicknesses_A": {"BaSn₀.₇₅Ge₀.₂₅O₃": 22.8, "Sr₀.₅Pb₀.₅Sn₀.₅Ti₀.₅O₃": 25.9}, "atoms_held": [1, 3, 6, 8, 11, 14, 17, 20, 23, 26, 29, 31, 34, 36, 39, 42, 45, 48, 51, 53, 56, 59, 63, 66, 70, 73, 76, 79, 82, 85, 89, 92, 95, 98, 102, 105, 108, 111, 115, 118], "structure_before_relaxing_A": {"symbols": ["O", "O", "O", "O", "O", "O", "O", "O", "O", "O", "O", "O", "O", "O", "O", "O", "O", "O", "O", "O", "O", "O", "O", "O", "O", "O", "O", "O", "O", "O", "O", "O", "O", "Sn", "Sn", "Sn", "Sn", "Sn", "Sn", "Sn", "Sn", "Ge", "Ge", "Ge", "Ba", "Ba", "Ba", "Ba", "Ba", "Ba", "Ba", "Ba", "Ba", "Ba", "Ba", "O", "O", "O", "O", "O", "O", "O", "O", "O", "O", "O", "O", "O", "O", "O", "O", "O", "O", "O", "O", "O", "O", "O", "O", "O", "O", "O", "O", "O", "O", "O", "O", "O", "O", "O", "O", "O", "O", "O", "Sn", "Sn", "Sn", "Ti", "Ti", "Ti", "Ti", "Ti", "Ti", "Ti", "Sn", "Sn", "Sn", "Sr", "Sr", "Sr", "Pb", "Pb", "Pb", "Sr", "Sr", "Sr", "Sr", "Pb", "Pb", "Pb"], "cell": [[5.652, 0.0, 0.0], [0.0, 5.652, 0.0], [-0.051738, -0.010601, 48.612256]], "positions": [[1.298616, 1.469471, 48.612231], [1.350363, 1.480051, 8.273725], [1.350372, 1.48003, 16.547475], [4.171941, 1.350336, 8.273777], [4.17195, 1.350315, 16.547527], [1.42833, 4.291042, 48.61223], [1.480077, 4.301622, 8.273724], [1.480086, 4.301601, 16.547474], [4.301656, 4.171908, 8.273775], [4.301665, 4.171887, 16.547525], [2.1e-05, -0.0, 2.09135], [3e-05, -2.1e-05, 10.3651], [3.9e-05, -4.2e-05, 18.63885], [2.825997, 2.825992, 2.171373], [2.826006, 2.825971, 10.445123], [2.826015, 2.82595, 18.718873], [1.477898, 1.457252, 4.136866], [1.477907, 1.457231, 12.410616], [1.477916, 1.45721, 20.684366], [4.194734, 1.477881, 4.136882], [4.194743, 1.47786, 12.410632], [4.194752, 1.477839, 20.684382], [1.457275, 4.174098, 4.136869], [1.457284, 4.174077, 12.410619], [1.457293, 4.174056, 20.684369], [4.174112, 4.194727, 4.136884], [4.174121, 4.194706, 12.410634], [4.17413, 4.194685, 20.684384], [-1.2e-05, -2e-05, 6.1824], [-3e-06, -4.1e-05, 14.45615], [2.826013, 2.825987, 6.102378], [2.826022, 2.825966, 14.376128], [2.826031, 2.825945, 22.649878], [-0.0, -0.0, -0.0], [9e-06, -2.1e-05, 8.27375], [1.8e-05, -4.2e-05, 16.5475], [2.826009, 2.825979, 8.27375], [2.826018, 2.825958, 16.5475], [5e-06, -1e-05, 4.136875], [1.4e-05, -3.1e-05, 12.410625], [2.3e-05, -5.2e-05, 20.684375], [2.826005, 2.82599, 4.136875], [2.826014, 2.825969, 12.410625], [2.826023, 2.825948, 20.684375], [2.826009, -8e-06, 2.119503], [2.826018, -2.9e-05, 10.393253], [2.826027, -5e-05, 18.667003], [4e-06, 2.825995, 2.119506], [1.3e-05, 2.825974, 10.393256], [2.2e-05, 2.825953, 18.667006], [2.826001, -1.2e-05, 6.154247], [2.82601, -3.3e-05, 14.427997], [5e-06, 2.825985, 6.154244], [1.4e-05, 2.825964, 14.427994], [2.3e-05, 2.825943, 22.701744], [1.388636, 1.496942, 24.506828], [1.372709, 1.493698, 32.46358], [1.356782, 1.490454, 40.420332], [4.113439, 1.354384, 24.929494], [4.097512, 1.35114, 32.886246], [4.081585, 1.347896, 40.842998], [4.117396, 1.355253, 0.187494], [1.530647, 4.295878, 24.554507], [1.51472, 4.292634, 32.511259], [1.498793, 4.28939, 40.468011], [4.25545, 4.15332, 24.977172], [4.239523, 4.150076, 32.933924], [4.223596, 4.146832, 40.890676], [4.259407, 4.154189, 0.235172], [0.275747, 0.043458, 26.778638], [0.25982, 0.040214, 34.73539], [0.243893, 0.03697, 42.692142], [2.54315, 2.810792, 26.68425], [2.527223, 2.807548, 34.641002], [2.511296, 2.804304, 42.597754], [1.310422, 1.437951, 28.958388], [1.294495, 1.434707, 36.91514], [1.278568, 1.431463, 44.871892], [4.168544, 1.288804, 28.53328], [4.152617, 1.28556, 36.490032], [4.13669, 1.282316, 44.446784], [1.459615, 4.358214, 28.907472], [1.443688, 4.35497, 36.864224], [1.427761, 4.351726, 44.820976], [4.317738, 4.209068, 28.482364], [4.301811, 4.205824, 36.439116], [4.285884, 4.20258, 44.395868], [5.368339, 5.606804, 22.705362], [5.352412, 5.60356, 30.662114], [5.336485, 5.600316, 38.618866], [5.320558, 5.597072, 46.575618], [3.08501, 2.836227, 30.756502], [3.069083, 2.832983, 38.713254], [3.053156, 2.829739, 46.670006], [-0.003957, -0.000869, 24.742], [-0.019884, -0.004113, 32.698752], [-0.035811, -0.007357, 40.655504], [2.822043, 2.825131, 24.742], [2.806116, 2.821887, 32.698752], [2.790189, 2.818643, 40.655504], [2.826, 2.826, -0.0], [-0.01192, -0.002491, 28.720376], [-0.027847, -0.005735, 36.677128], [-0.043774, -0.008979, 44.63388], [2.81408, 2.823509, 28.720376], [2.798153, 2.820265, 36.677128], [2.782226, 2.817021, 44.63388], [2.827929, 5.605733, 26.729038], [2.812002, 5.602489, 34.68579], [2.796075, 5.599245, 42.642542], [5.60096, 2.78553, 26.731271], [5.585033, 2.782286, 34.688023], [5.569106, 2.779042, 42.644775], [2.816157, 0.044529, 22.754962], [2.80023, 0.041285, 30.711714], [2.784303, 0.038041, 38.668466], [2.768376, 0.034797, 46.625218], [0.0272, 2.861489, 30.709482], [0.011273, 2.858245, 38.666234], [-0.004654, 2.855001, 46.622986]]}, "structure_after_relaxing_A": {"symbols": ["O", "O", "O", "O", "O", "O", "O", "O", "O", "O", "O", "O", "O", "O", "O", "O", "O", "O", "O", "O", "O", "O", "O", "O", "O", "O", "O", "O", "O", "O", "O", "O", "O", "Sn", "Sn", "Sn", "Sn", "Sn", "Sn", "Sn", "Sn", "Ge", "Ge", "Ge", "Ba", "Ba", "Ba", "Ba", "Ba", "Ba", "Ba", "Ba", "Ba", "Ba", "Ba", "O", "O", "O", "O", "O", "O", "O", "O", "O", "O", "O", "O", "O", "O", "O", "O", "O", "O", "O", "O", "O", "O", "O", "O", "O", "O", "O", "O", "O", "O", "O", "O", "O", "O", "O", "O", "O", "O", "O", "Sn", "Sn", "Sn", "Ti", "Ti", "Ti", "Ti", "Ti", "Ti", "Ti", "Sn", "Sn", "Sn", "Sr", "Sr", "Sr", "Pb", "Pb", "Pb", "Sr", "Sr", "Sr", "Sr", "Pb", "Pb", "Pb"], "cell": [[5.652, 0.0, 0.0], [0.0, 5.652, 0.0], [-0.051738, -0.010601, 48.612256]], "positions": [[1.42261, 1.419324, 48.558977], [1.350363, 1.480051, 8.273725], [1.319415, 1.504309, 16.546743], [4.171941, 1.350336, 8.273777], [4.14489, 1.321347, 16.56527], [1.390979, 4.194964, 48.586616], [1.480077, 4.301622, 8.273724], [1.503865, 4.324141, 16.546736], [4.301656, 4.171908, 8.273775], [4.326855, 4.140706, 16.568478], [0.040477, 0.014361, 2.094829], [3e-05, -2.1e-05, 10.3651], [0.019093, -0.004778, 18.647461], [2.796736, 2.825887, 2.132679], [2.826006, 2.825971, 10.445123], [2.791324, 2.815182, 18.731894], [1.474959, 1.470644, 4.140101], [1.477907, 1.457231, 12.410616], [1.492363, 1.430832, 20.765212], [4.190152, 1.47762, 4.113455], [4.194743, 1.47786, 12.410632], [4.175601, 1.4555, 20.683933], [1.467721, 4.18359, 4.134931], [1.457284, 4.174077, 12.410619], [1.475119, 4.183849, 20.75482], [4.182995, 4.191258, 4.109128], [4.174121, 4.194706, 12.410634], [4.159461, 4.192603, 20.677673], [-0.004048, 0.001703, 6.178121], [-3e-06, -4.1e-05, 14.45615], [2.836276, 2.830425, 6.098759], [2.826022, 2.825966, 14.376128], [2.89124, 2.827799, 22.659342], [0.003418, 0.012767, 0.020391], [9e-06, -2.1e-05, 8.27375], [-0.000625, -0.003765, 16.55109], [2.826009, 2.825979, 8.27375], [2.821746, 2.821903, 16.556808], [0.005375, 0.005196, 4.133975], [1.4e-05, -3.1e-05, 12.410625], [-0.007248, -0.010462, 20.68927], [2.824593, 2.829707, 4.12251], [2.826014, 2.825969, 12.410625], [2.831191, 2.816865, 20.708742], [2.832129, 0.008595, 2.10666], [2.826018, -2.9e-05, 10.393253], [2.823299, -0.007794, 18.688775], [0.009271, 2.833652, 2.096861], [1.3e-05, 2.825974, 10.393256], [-0.004475, 2.818098, 18.685548], [2.828422, 0.002241, 6.14804], [2.82601, -3.3e-05, 14.427997], [0.001177, 2.828886, 6.147097], [1.4e-05, 2.825964, 14.427994], [-0.004879, 2.810889, 22.703891], [1.510959, 1.374795, 24.578123], [1.372709, 1.493698, 32.46358], [1.343411, 1.498304, 40.43586], [4.219897, 1.437643, 24.809609], [4.097512, 1.35114, 32.886246], [4.062958, 1.327253, 40.826066], [4.211698, 1.457882, 0.084273], [1.47076, 4.205709, 24.615005], [1.51472, 4.292634, 32.511259], [1.507537, 4.295383, 40.494708], [4.185375, 4.219029, 24.826048], [4.239523, 4.150076, 32.933924], [4.231325, 4.131784, 40.885297], [4.18265, 4.238016, 0.115644], [0.216732, 0.055092, 26.768935], [0.25982, 0.040214, 34.73539], [0.199396, 0.049925, 42.702275], [2.607753, 2.793581, 26.657492], [2.527223, 2.807548, 34.641002], [2.538052, 2.79177, 42.615208], [1.242332, 1.508906, 28.908445], [1.294495, 1.434707, 36.91514], [1.193697, 1.509065, 44.839876], [4.106051, 1.219201, 28.554997], [4.152617, 1.28556, 36.490032], [4.057302, 1.193876, 44.544876], [1.525482, 4.420813, 28.852109], [1.443688, 4.35497, 36.864224], [1.511147, 4.427881, 44.773584], [4.394714, 4.137984, 28.498393], [4.301811, 4.205824, 36.439116], [4.371519, 4.112421, 44.473417], [5.52087, 5.630496, 22.699076], [5.374191, 5.594615, 30.656339], [5.336485, 5.600316, 38.618866], [5.43193, 5.567626, 46.598032], [3.075578, 2.831777, 30.744744], [3.069083, 2.832983, 38.713254], [2.946057, 2.84808, 46.704748], [0.010565, -0.01873, 24.740955], [-0.019884, -0.004113, 32.698752], [-0.038345, -0.012342, 40.65645], [2.803711, 2.8044, 24.673627], [2.806116, 2.821887, 32.698752], [2.806454, 2.810357, 40.658928], [2.859653, 2.841448, 0.061831], [-0.023814, -0.006672, 28.714985], [-0.027847, -0.005735, 36.677128], [-0.023306, -0.009415, 44.648004], [2.821622, 2.825057, 28.698934], [2.798153, 2.820265, 36.677128], [2.782897, 2.808312, 44.658093], [2.824054, 5.611728, 26.6642], [2.812002, 5.602489, 34.68579], [2.799543, 5.577657, 42.655496], [5.646533, 2.761606, 26.721746], [5.585033, 2.782286, 34.688023], [5.616521, 2.759674, 42.661733], [2.830046, -0.020053, 22.668838], [2.796089, 0.05773, 30.700875], [2.784303, 0.038041, 38.668466], [2.788109, 0.021796, 46.678719], [0.015798, 2.876283, 30.699316], [0.011273, 2.858245, 38.666234], [-0.047892, 2.881498, 46.659044]]}}, "run_times": ["r²SCAN relaxation of a strained layer in the DFT code, 4 runs (20 atoms): 76 to 206 s each on 16 vCPUs (Intel Xeon).", "r²SCAN bands and permittivity of a strained layer in the DFT code, 2 runs (20 atoms): 85 to 208 s each on 16 vCPUs (Intel Xeon).", "r²SCAN, HSE06, dielectric-dependent hybrid and spin–orbit levels of a strained layer in the DFT code, 2 runs (20 atoms): 174 to 178 s each on 16 vCPUs (Intel Xeon).", "r²SCAN relaxation of the superlattice (120 atoms): 390 s on 16 vCPUs (Intel Xeon)."]}